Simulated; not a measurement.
{"formula": "La2Rh2Sn", "space_group": "C2/c", "property": "electric field gradients and quadrupole couplings", "method": {"name": "r²SCAN", "program": "dft", "known_error": "In our tests on 74 crystals, 83 quadrupole couplings of various elements lay typically 10% from the measured ones, and within 25% four times in five, though small ones can be far off."}, "notes": ["The gradients are for atoms at rest. Vzz is the tensor's principal value of largest size. A coupling is the size of eQVzz/h, for the isotope's tabulated quadrupole moment Q (Stone, IAEA, INDC(NDS)-0833, 2021).", "Spin–orbit coupling is left out, which can move the gradients at and beside Sn. In our tests it moved some heavy elements' by next to nothing, and Bi's in Bi₂Se₃ by over half."], "caution": "Some of these results are doubtful; see the notes after them.", "structure": {"cell": {"a": 10.322, "b": 5.704, "c": 8.272, "beta": 105.18}, "sites": [["La", "8f", 0.1471, 0.1633, 0.1484], ["Rh", "8f", 0.1362, 0.366, 0.5014], ["Sn", "4e", 0, 0.6557, 0.25]], "relaxed_in": "r²SCAN", "starting_structure": "a calculated one from the Alexandria database"}, "values": {"sites": {"La": {"Vzz_1e21_V_per_m2": 9.16, "asymmetry": 0.94, "Vzz_axis": "at 53° to its shortest bond (to Rh)", "isotope": "139La", "quadrupole_coupling_size_MHz": 45.6, "highest_NQR_line_MHz": 8.85}, "Rh": {"Vzz_1e21_V_per_m2": 13.0, "asymmetry": 0.35}, "Sn": {"Vzz_1e21_V_per_m2": 2.91, "asymmetry": 0.28}}}, "ground_state": {"method": "r²SCAN", "program": "dft", "energy_above_hull_meV_per_atom": 6, "magnetic_order": "none"}, "notes_on_the_results": {"notes": ["At Rh and Sn, a coarser mesh of k-points may change the gradient by up to a quarter, or by 0.04 × 10²¹ V/m² where it is small.", "Where the asymmetry is near 1, Vzz's sign and axis say little."]}, "run_times": {"this_property": ["r²SCAN single point with electric field gradients, 2 runs (10 atoms): 32 s (810 k-points) and 45 s (1,800 k-points) on 16 vCPUs (AMD EPYC)."]}}